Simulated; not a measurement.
{"formula": "TaICl3", "space_group": "Immm", "property": "electric field gradients and quadrupole couplings", "method": {"name": "r²SCAN+rVV10", "program": "dft", "known_error": "In our tests on 74 crystals, 83 quadrupole couplings of various elements lay typically 10% from the measured ones, and within 25% four times in five, though small ones can be far off."}, "notes": ["The gradients are for atoms at rest. Vzz is the tensor's principal value of largest size. A coupling is the size of eQVzz/h, for the isotope's tabulated quadrupole moment Q (Stone, IAEA, INDC(NDS)-0833, 2021). A site's number counts its element's sites in the structure's order.", "Spin–orbit coupling is left out, which can move the gradients at and beside Ta and I. In our tests it moved some heavy elements' by next to nothing, and Bi's in Bi₂Se₃ by over half.", "The remaining notes are on the crystal's structure and ground state.", "The gap of a halide in r²SCAN+rVV10 is typically 25 to 35% too narrow, by our tests."], "values": {"sites": {"Ta": {"Vzz_1e21_V_per_m2": -15.4, "asymmetry": 0.41, "isotope": "181Ta", "quadrupole_coupling_size_MHz": 1177, "highest_NQR_line_MHz": 248}, "I": {"Vzz_1e21_V_per_m2": -42.7, "asymmetry": 0.33, "isotope": "127I", "quadrupole_coupling_size_MHz": 710, "highest_NQR_line_MHz": 209}, "Cl1": {"Vzz_1e21_V_per_m2": -8.44, "asymmetry": 0.11, "Vzz_axis": "along b", "isotope": "35Cl", "quadrupole_coupling_size_MHz": 16.7, "highest_NQR_line_MHz": 8.35}, "Cl2": {"Vzz_1e21_V_per_m2": 5.38, "asymmetry": 0.17, "Vzz_axis": "along b (towards a neighbouring Ta)", "isotope": "35Cl", "quadrupole_coupling_size_MHz": 10.6, "highest_NQR_line_MHz": 5.34}}}, "structure": {"cell": {"a": 7.156, "b": 8.07, "c": 9.682}, "sites": [["Ta", "4e", 0.2943, 0, 0], ["I", "4i", 0, 0, 0.2035], ["Cl", "4j", 0.5, 0, 0.2], ["Cl", "8n", 0.2624, 0.2843, 0]], "relaxed_in": "r²SCAN+rVV10", "starting_structure": "a calculated one, made by putting other elements into a structure from the Materials Project or the Crystallography Open Database and relaxing it with the learned potential PET-OMat"}, "ground_state": {"method": "r²SCAN+rVV10", "program": "dft", "energy_above_hull_meV_per_atom": 17, "magnetic_order": "none"}, "notes_on_the_results": {"notes": ["By Löwdin's projections, Cl1's p orbital along the axis of Vzz holds 1.83 electrons, and the two across it 1.70 each on average; Cl2's p orbital along the axis of Vzz holds 1.71 electrons, and the two across it 1.81 each on average. These counts move charge from anions to cations, so they compare only between sites with like neighbours, and to about 0.03 electron. In our tests an imbalance of under 0.2 electron followed the gradient poorly."]}, "run_times": {"this_property": ["r²SCAN+rVV10 single point with electric field gradients (10 atoms, 144 k-points): 29 s on 4 vCPUs (Intel Xeon).", "r²SCAN+rVV10 single point (10 atoms, 144 k-points): 35 s on 4 vCPUs (Intel Xeon).", "Together these used 4.3 vCPU-minutes."]}}